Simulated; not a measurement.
{"formula": "RbZnBP2O8", "space_group": "P-1", "property": "effective masses", "method": {"name": "r²SCAN without spin–orbit coupling or phonons, as the bare bands' conductivity masses, averaged over each edge's carriers at 300 K", "program": "The DFT code and BoltzTraP2 26.3.1", "known_error": "We have no test on bands as narrow as its holes', whose masses depend strongly on the functional, and whose real carriers often hop as small polarons, while in our tests the electrons' masses of 12 semiconductors were 8% off HSE06's."}, "notes": ["A carrier's mass is the harmonic mean over directions.", "The distance to the next band is the least at one k-point, among the states within 0.1 eV of the edge.", "A density-of-states mass gives the effective density of states at 300 K, and can lie under the conductivity mass where a band isn't parabolic.", "Coordinates of k are in the reciprocal axes of the conventional cell.", "The remaining notes are on the crystal's structure and ground state.", "The gap in r²SCAN is typically 20 to 30% too narrow, by our tests."], "caution": "Some of these results are doubtful; see the notes after them.", "values": {"electron_mass_mₑ": 0.57, "electron_masses_by_direction_mₑ": {"at 7° from [111]": 0.54, "at 18° from b": 0.56, "at 18° from [10−1]": 0.62}, "electron_density_of_states_mass_mₑ": 0.56, "effective_density_of_conduction_states_at_300_K_per_cm3": 1.1e+19, "conduction_bottom_at": "Γ", "distance_to_the_next_conduction_band_eV": 2.05, "hole_mass_mₑ": 20, "hole_masses_by_direction_mₑ": {"at 13° from [01−1]": 17, "at 3° from [111]": 19, "at 13° from [1−1−1]": 25}, "hole_density_of_states_mass_mₑ": 17, "effective_density_of_valence_states_at_300_K_per_cm3": 1.8e+21, "valence_top_at": "near k = (0, 0.17, −0.47)", "distance_to_the_next_valence_band_eV": 0.0}, "structure": {"cell": {"a": 7.46, "b": 7.632, "c": 7.855, "alpha": 118.78, "beta": 101.7, "gamma": 103.62}, "sites": [["Rb", "2i", 0.229, 0.3367, 0.0852], ["Zn", "2i", 0.3016, 0.7058, 0.7585], ["B", "2i", 0.2016, 0.9251, 0.4314], ["P", "2i", 0.0499, 0.2211, 0.4158], ["P", "2i", 0.465, 0.8877, 0.2234], ["O", "2i", 0.0519, 0.7515, 0.4225], ["O", "2i", 0.0935, 0.818, 0.7797], ["O", "2i", 0.095, 0.0127, 0.3353], ["O", "2i", 0.2379, 0.4206, 0.5201], ["O", "2i", 0.3036, 0.8139, 0.3005], ["O", "2i", 0.3356, 0.0967, 0.6467], ["O", "2i", 0.4118, 0.6993, 0.0009], ["O", "2i", 0.4808, 0.1006, 0.2484]], "relaxed_in": "r²SCAN", "starting_structure": "a measured one from the Crystallography Open Database"}, "ground_state": {"method": "r²SCAN", "program": "dft", "energy_above_hull_meV_per_atom": 0, "magnetic_order": "none"}, "notes_on_the_results": {"notes": ["HSE06 puts the valence top at zone-boundary point k = (0, 0, 0.5), so the holes' masses may differ from these."]}, "run_times": {"this_property": ["r²SCAN single point with band energies, 5 runs (26 atoms, 3×3×3 k-mesh): from 16 s (bands at 92 k-points) to 42 s (bands at 320 k-points) on 16 vCPUs (AMD EPYC), summing to 2.1 min.", "r²SCAN single point with band energies (26 atoms, 3×3×3 k-mesh, bands at 1 k-point): 20 s on 4 vCPUs (AMD EPYC).", "BoltzTraP2, band interpolation and Boltzmann transport (26 atoms, 8 bands, 584 irreducible k-points): 9 s on 4 vCPUs (AMD EPYC).", "Together these used 35 vCPU-minutes."]}}